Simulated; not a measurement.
{"formula": "InGaSeS2", "space_group": "Cmc2_1", "property": "lattice thermal conductivity", "of": {"temperature_K": 600}, "method": {"name": "the phonons' Boltzmann equation with three-phonon, four-phonon and isotope scattering, and wave-like tunnelling between branches, on forces from r²SCAN+rVV10", "program": "The DFT code, phono3py 4.13 and FourPhonon 1.3, with our own scripts for the force constants", "known_error": "In our test of r²SCAN+rVV10 near 300 K on 14 crystals of layers or chains, and none of molecules, it was typically a factor of 1.4 from the measured value, and mostly too high."}, "notes": ["Se and S are ordered here on sites with like surroundings, over which a real sample may mix them at random. The conductivity is the ordered model's. Scattering by disorder is left out, so the disordered alloy's may be several times lower, above all where it mixes unlike masses.", "The conductivity is a mean over directions, for the perfect lattice as it is at 0 K, whether or not that survives to this temperature.", "The force constants were fitted to the forces in 142 randomly displaced supercells, with Born charges found by perturbation theory with r²SCAN.", "Across weak bonds the value is the least sure: in three layered crystals, other random supercells moved it by 11 to 24%, and the ratio of the best direction to the worst by up to 37%.", "The strongest bonds set the cubic forces' share, which says little of a loosely held atom.", "The carriers' medians are weighted by the heat that each mode carries, and that of the free path needn't be the product of the other two. These medians follow whichever modes still carry the heat, so more scattering can raise them.", "The carriers' speed along a direction is only its part that way, and the figures that name no direction are of the mean.", "Branches are counted from the lowest at each wavevector.", "The phonons' mesh has 918 wavevectors, and a listed mode's share of the heat is that of all its equivalent wavevectors together. The modes nearest Γ also stand for the longer waves that the mesh misses, so their shares, and those of the lowest frequencies, depend on the mesh.", "Tunnelling between branches is in the conductivity, and is left out of the shares of the heat and of the medians.", "An element's sites are numbered in the order in which the structure lists them.", "Wavevectors q are in the reciprocal axes of the conventional cell. After ≡ comes the shortest equivalent one.", "The remaining notes are on the crystal's structure and ground state.", "The gap in r²SCAN+rVV10 is typically 20 to 30% too narrow, by our tests."], "caution": "Some of these results are doubtful; see the notes after them.", "values": {"conductivity_W_per_m_K": 2.2, "conductivity_by_axis_W_per_m_K": {"a": 3.2, "b": 0.6, "c": 2.8}, "isotopically_pure_conductivity_W_per_m_K": 2.2, "conductivity_in_100_nm_grains_W_per_m_K": 1.5, "conductivity_by_axis_within_one_100_nm_grain_W_per_m_K": {"a": 2.3, "b": 0.38, "c": 1.9}, "frequency_below_which_heat_is_carried_in_100_nm_grains_cm-1": {"50%": 45, "90%": 106}, "percent_of_heat_by_the_lowest_three_branches_in_100_nm_grains": 67, "lattice_thermal_diffusivity_mm2_per_s": 1.3, "isochoric_heat_capacity_MJ_per_m3_K": 1.74, "heat_carriers": {"median_free_path_nm": 35, "median_speed_km_per_s": 2.1, "median_lifetime_ps": 15, "percent_of_heat_capacity_that_carries_half_the_heat": 0.68}, "heat_carriers_along_the_best_direction": {"median_speed_km_per_s": 1.7, "median_lifetime_ps": 11, "percent_of_heat_capacity_that_carries_half_the_heat": 0.7}, "heat_carriers_along_the_worst_direction": {"median_speed_km_per_s": 1.4, "median_lifetime_ps": 35, "percent_of_heat_capacity_that_carries_half_the_heat": 0.08}, "frequency_below_which_heat_is_carried_cm-1": {"50%": 36, "90%": 97}, "percent_of_heat_by_frequency_cm-1": {"0 to 40": 59, "40 to 60": 19, "60 to 80": 6, "80 to 100": 6, "100 to 120": 4, "over 120": 5}, "percent_of_heat_by_branch": {"1": 21, "2": 28, "3": 28, "4": 4, "5": 3, "6": 2, "7 to 30": 14}, "modes_that_carry_the_most_heat": [{"branch": 3, "at": "q = (0, 1/3, 1/9)", "equivalent_wavevectors": 4, "frequency_cm-1": 31, "speed_km_per_s": 4.6, "lifetime_ps": 29, "percent_of_heat": 3.7}, {"branch": 3, "at": "q = (0, 0, 1/9)", "equivalent_wavevectors": 2, "frequency_cm-1": 30, "speed_km_per_s": 4.9, "lifetime_ps": 39, "percent_of_heat": 3.6}, {"branch": 3, "at": "q = (1/17, 0, 0)", "equivalent_wavevectors": 2, "frequency_cm-1": 24, "speed_km_per_s": 4.6, "lifetime_ps": 49, "percent_of_heat": 3.2}, {"branch": 2, "at": "q = (1/17, 1/3, 1/9)", "equivalent_wavevectors": 8, "frequency_cm-1": 25, "speed_km_per_s": 2.7, "lifetime_ps": 40, "percent_of_heat": 3.2}, {"branch": 3, "at": "q = (1/17, 1/3, 0)", "equivalent_wavevectors": 4, "frequency_cm-1": 28, "speed_km_per_s": 4.0, "lifetime_ps": 28, "percent_of_heat": 2.7}, {"branch": 3, "at": "q = (1/17, 1/3, 1/9)", "equivalent_wavevectors": 8, "frequency_cm-1": 37, "speed_km_per_s": 4.0, "lifetime_ps": 15, "percent_of_heat": 2.5}, {"branch": 2, "at": "q = (1/17, 0, 1/9)", "equivalent_wavevectors": 4, "frequency_cm-1": 23, "speed_km_per_s": 2.9, "lifetime_ps": 47, "percent_of_heat": 2.4}, {"branch": 3, "at": "q = (1/17, 0, 1/9)", "equivalent_wavevectors": 4, "frequency_cm-1": 36, "speed_km_per_s": 4.3, "lifetime_ps": 18, "percent_of_heat": 2.0}], "heat_capacity_weighted_anharmonic_linewidth_percent_of_frequency": 4.4, "cubic_forces_at_classical_thermal_displacements_percent_of_harmonic": 26, "four_phonon_percent_of_heat_carrying_phonons_scattering": 11, "tunnelling_percent_of_conductivity": 6}, "structure": {"cell": {"a": 3.846, "b": 19.529, "c": 6.216}, "sites": [["In", "4a", 0, 0.1689, 0], ["Ga", "4a", 0, 0.3827, 0.0529], ["Se", "4a", 0, 0.0609, 0.7096], ["S", "4a", 0, 0.2794, 0.2396], ["S", "4a", 0, 0.3914, 0.6948]], "relaxed_in": "r²SCAN+rVV10", "starting_structure": "a calculated one, made by putting other elements into a structure from the Materials Project or the Crystallography Open Database and relaxing it with the learned potential PET-OMat"}, "ground_state": {"method": "r²SCAN+rVV10", "program": "dft", "energy_above_hull_meV_per_atom": 0, "magnetic_order": "none"}, "notes_on_the_results": {"notes": ["The conductivity would be 12% higher without four-phonon scattering, and 2% lower in the relaxation-time approximation.", "Our own correction for the longest sound waves, which phono3py's mesh samples poorly, gives 13% of the conductivity.", "The grains' walls are taken to scatter every phonon. The conductivity in grains includes 0.14 W/(m K) of tunnelling, which was calculated again with the walls' scattering added to the modes' widths. The values by axis within one grain include tunnelling.", "Tunnelling isn't calculated again for the mean values without four-phonon scattering and with one isotope of each element, but is held at 0.14 W/(m K).", "By the fitted force constants, the lowest optical mode at Γ is 40 cm⁻¹, moving the atoms mostly along a, with 45% of its kinetic energy on In, 21% on Se, 20% on Ga and 14% on S; and the lowest mode of the waves that double the cell, at the zone-boundary point q = (1, 0, 0) ≡ (0, 1, 0), is 18 cm⁻¹, moving the atoms mostly along c, with 37% of its kinetic energy on In, 21% on Ga, 21% on Se and 20% on S (11% on S1). Under 40 cm⁻¹ the fit can be off by tens of cm⁻¹, and can hide a weak instability. A mode can be low because its atoms are heavy, so these shares needn't show which atom is held most loosely.", "At 600 K its phonons are strongly damped. Heat then also shifts their frequencies, which is left out, and can change the value by a third or more.", "A separate calculation of its harmonic spectrum, by frozen waves, found no imaginary mode at its own wavevectors."]}, "run_times": {"this_property": ["Drawing of randomly displaced supercells: 2 s on 4 vCPUs (AMD EPYC).", "r²SCAN+rVV10 single point, 146 runs: from 4 s (30 atoms, 10 k-points) to 29 s (50 atoms, 24 k-points) on 16 vCPUs (AMD EPYC), summing to 28 min.", "r²SCAN DFPT permittivity and Born charges with their ground state (10 atoms, 60 k-points, further k-points of its own for the field's response): 18 s on 16 vCPUs (AMD EPYC).", "phono3py and FourPhonon, phonon Boltzmann transport with three-phonon scattering and randomly sampled four-phonon processes, after a fit of force constants to given forces (10 atoms, 918 three-phonon q-points): 4.8 min on 16 vCPUs (AMD EPYC).", "Together these used 8.9 vCPU-hours."]}}